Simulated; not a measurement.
{"material": "amorphous SiO₂/largely crystalline HfO₂ with an oxide layer of 50% Ag and 50% Sn", "family": "dipole layers between amorphous silica and largely crystalline hafnia", "design": {"dopant": "Ag", "codopant": "Sn", "share": 50}, "added_cations_1e14_per_cm2": {"Ag": 3.63, "Sn": 3.63}, "method": "Learned potentials made this structure. NEP89 quenched the two films, and PET-MAD relaxed them, and then, with every mass set to 25 u, melted the middle of the stack at 5000 K, held it at 3200 K for 4.5 ps, cooled it to 1400 K in 9 ps and then to 100 K, and relaxed it. r²SCAN at 500 eV (PAW, Γ point, dipole correction) then relaxed it for up to 12 steps, towards 0.12 eV/Å. Atoms tagged 0 stayed where the potentials put them, and those tagged 2 moved as one body. The undoped stacks' and crystalline oxides' values were calculated beforehand in the DFT code, with the same PAW files. A threshold shift is the vacuum step of a blank, which is the same stack with a layer of HfO₂, less this stack's.", "check_against_measurements": "This method missed its check: for six elements, differences between mean shifts were 0.32 V off, where 0.25 was allowed and predicting no change gives 0.44. That supports a large change's direction, and not its size. The other quantities are unchecked. No measured shift was compared for Ag. No measured shift was compared for Sn.", "limits": "There is no silicon channel, gate metal or fixed charge, and the layer was put at the interface by hand. The potentials have no explicit long-range electrostatics. PET-MAD's energies favour large dipoles more than r²SCAN's do, so it probably exaggerates differences between layers. The slab's free faces can set its gap. The melt's height is fixed by an assumed volume for each oxide, which the added thickness mostly repeats.", "note": "This is one small glass. Its step scatters from glass to glass by 0.6 to 1.2 V, depending on the layer, so only the mean of many is a prediction. A state's shares are as the DFT code divides it among the atoms, and another division would give other shares.", "zero_of_the_shifts": "The blank only adds HfO₂ to HfO₂, which should shift nothing, yet its vacuum step lies 0.26 ± 0.05 V from that of the stack with no layer, for an unknown cause. So the zero of these shifts is unsure by about that much, and those from the blank were mostly more negative than the measured ones.", "threshold_shift_of_all_cells_V": {"mean": -0.548, "standard_error": 0.089, "cells": 108, "mean_from_the_stack_with_no_layer": -0.274}, "r2SCAN": {"vacuum_step_hafnia_less_silica_eV": 1.155, "slab_gap_eV": 0.565, "highest_filled_state_shares": {"O": 0.4, "Si": 0.0, "Hf": 0.04, "Ag": 0.56, "Sn": 0.0}, "lowest_empty_state_shares": {"O": 0.51, "Si": 0.08, "Hf": 0.01, "Ag": 0.27, "Sn": 0.13}, "threshold_shift_V": -2.743, "largest_force_left_eV_per_angstrom": 0.052, "dopants": {"Ag": {"effective_coordination_number": 4.2, "oxygen_bond_angstrom": 2.37, "share_of_its_oxygens_on_Si": 0.47, "share_of_its_oxygens_on_Hf": 0.53}, "Sn": {"effective_coordination_number": 4.39, "oxygen_bond_angstrom": 1.995, "share_of_its_oxygens_on_Si": 0.56, "share_of_its_oxygens_on_Hf": 0.56}}, "Si_O_Si_bridges": 39, "oxygens_on_one_Si": 18, "O_O_bonds": 0}, "structure_from_the_learned_potentials": {"cell_angstrom": [10.5, 10.5, 29.0], "elements": "O Si O O Si O O O O O O O Si Si O O Si Si O O Si O O O O O O Si Si O Si Si O Si Si Si O Si O O O Si Si O O O O O Si Si O O Si Si O O O O O O Si O O O O Si O O O O Si O O O O Hf O O Hf O O O O O O O Hf O O O O O O Hf O O O O Hf O O O Hf Hf O O Hf Hf O O O O O O O O Hf O Hf O Hf Hf O Hf O Hf O Hf O Hf Hf O Hf O O Hf O Hf Hf O O Hf O Hf Ag Sn Sn O O O Ag O Ag O O Sn O O Sn Ag O O", "tags": "111010100010011100000100100111111011000101011111000100100001010010110010122222112211112221212122112212111122211111121222122221212111212122211211111111111111111111", "positions_angstrom": [[4.407, 0.085, 12.53], [9.555, 8.93, 11.611], [8.705, 4.567, 13.725], [10.174, 3.996, 5.405], [4.882, 10.239, 11.038], [6.128, 1.006, 5.883], [2.599, 4.667, 10.894], [4.032, 7.667, 8.506], [0.287, 7.834, 7.721], [8.171, 8.088, 8.07], [7.367, 0.854, 12.875], [9.475, 1.37, 5.796], [5.433, 10.312, 6.777], [1.342, 5.717, 10.598], [9.881, 8.51, 10.061], [1.131, 8.531, 15.448], [9.619, 8.668, 8.47], [2.504, 10.096, 7.038], [2.319, 4.42, 5.783], [2.261, 8.677, 6.236], [0.765, 8.012, 6.176], [6.78, 6.929, 10.171], [1.303, 0.606, 6.666], [10.314, 9.224, 5.565], [4.085, 4.129, 19.928], [5.412, 8.695, 6.459], [7.575, 3.194, 5.707], [3.203, 0.942, 13.22], [7.886, 0.803, 14.451], [5.254, 1.132, 10.19], [6.708, 7.944, 11.502], [9.471, 3.191, 13.458], [0.976, 5.925, 12.201], [4.936, 7.294, 7.202], [4.631, 7.743, 13.962], [6.546, 4.711, 17.725], [6.409, 2.52, 8.009], [6.594, 1.3, 9.07], [6.242, 6.45, 7.649], [0.078, 4.838, 9.955], [8.523, 5.543, 8.629], [8.362, 1.238, 11.617], [10.264, 0.127, 6.45], [7.827, 1.396, 10.071], [0.581, 3.251, 13.591], [6.72, 0.696, 15.536], [5.687, 7.514, 12.688], [9.423, 0.038, 11.572], [9.132, 2.937, 6.113], [0.816, 5.0, 6.037], [6.099, 10.469, 8.26], [1.947, 7.173, 9.972], [6.217, 2.586, 6.384], [9.75, 4.507, 8.502], [8.218, 8.114, 12.046], [9.269, 3.171, 7.717], [0.504, 5.069, 7.635], [4.152, 6.164, 6.325], [0.719, 6.55, 5.473], [3.738, 9.141, 10.638], [3.755, 4.588, 6.556], [3.691, 1.152, 14.747], [2.544, 9.824, 8.631], [3.454, 4.271, 8.12], [0.162, 8.656, 12.737], [7.463, 6.754, 8.642], [3.058, 2.232, 12.238], [8.889, 9.966, 14.746], [3.888, 0.28, 6.636], [4.923, 3.544, 6.057], [2.941, 8.413, 9.447], [9.679, 10.195, 7.912], [6.857, 0.756, 19.377], [2.866, 2.523, 21.575], [0.141, 2.515, 21.77], [4.271, 7.764, 22.065], [2.899, 0.766, 23.526], [8.15, 0.767, 23.527], [3.433, 5.165, 16.044], [5.124, 5.483, 17.367], [0.134, 6.011, 21.774], [8.145, 4.266, 23.541], [0.63, 5.861, 18.724], [7.209, 4.251, 16.31], [9.71, 7.048, 15.079], [5.056, 8.909, 15.076], [9.518, 4.262, 22.066], [2.895, 4.263, 23.536], [0.46, 0.76, 23.585], [7.438, 5.862, 18.44], [2.858, 6.009, 21.578], [9.052, 9.976, 17.677], [8.108, 6.009, 21.58], [9.137, 6.205, 19.315], [8.117, 2.525, 21.58], [0.141, 9.51, 21.766], [8.976, 2.017, 14.518], [7.129, 7.067, 15.816], [1.608, 2.514, 23.158], [8.147, 7.762, 23.531], [9.448, 4.183, 19.843], [5.706, 7.769, 23.595], [0.192, 0.581, 18.247], [7.936, 9.641, 19.385], [2.314, 4.128, 17.42], [9.16, 8.003, 20.023], [4.271, 4.266, 22.065], [6.859, 2.517, 23.162], [5.387, 9.514, 21.774], [9.435, 2.379, 17.986], [9.526, 7.396, 17.57], [6.532, 3.442, 18.706], [1.468, 9.637, 18.707], [1.652, 5.85, 15.125], [4.223, 7.864, 19.887], [0.456, 7.763, 23.59], [8.437, 8.495, 16.362], [5.71, 0.766, 23.588], [9.522, 7.76, 22.062], [5.704, 4.266, 23.594], [3.314, 9.485, 19.359], [4.276, 0.768, 22.062], [2.895, 7.762, 23.533], [6.854, 6.015, 23.166], [5.392, 2.518, 21.772], [3.452, 2.518, 19.117], [5.384, 6.017, 21.779], [0.806, 6.748, 16.796], [2.865, 9.513, 21.577], [5.254, 7.619, 16.85], [0.36, 3.83, 18.233], [3.422, 4.148, 14.301], [1.607, 9.51, 23.158], [1.43, 2.168, 18.914], [8.117, 9.513, 21.578], [8.006, 2.364, 19.454], [0.453, 4.261, 23.592], [9.528, 0.762, 22.06], [6.857, 9.514, 23.16], [9.399, 0.642, 19.93], [4.026, 0.76, 19.922], [1.603, 6.01, 23.162], [0.676, 0.815, 16.272], [1.242, 7.259, 13.76], [2.063, 2.516, 15.853], [8.502, 5.462, 15.468], [4.84, 0.423, 16.195], [9.063, 2.645, 11.96], [4.24, 1.915, 17.352], [4.338, 9.454, 17.49], [4.623, 5.392, 9.725], [2.944, 6.929, 17.069], [2.953, 6.011, 19.326], [4.706, 6.518, 15.036], [3.121, 7.789, 13.382], [2.236, 3.964, 12.782], [1.72, 0.274, 13.294], [6.876, 8.638, 17.772], [0.467, 10.227, 14.68], [3.652, 2.704, 9.649], [6.279, 9.416, 10.972], [10.106, 4.881, 16.634]]}, "structure_after_r2SCAN": {"cell_angstrom": [10.5, 10.5, 29.0], "elements": "O Si O O Si O O O O O O O Si Si O O Si Si O O Si O O O O O O Si Si O Si Si O Si Si Si O Si O O O Si Si O O O O O Si Si O O Si Si O O O O O O Si O O O O Si O O O O Si O O O O Hf O O Hf O O O O O O O Hf O O O O O O Hf O O O O Hf O O O Hf Hf O O Hf Hf O O O O O O O O Hf O Hf O Hf Hf O Hf O Hf O Hf O Hf Hf O Hf O O Hf O Hf Hf O O Hf O Hf Ag Sn Sn O O O Ag O Ag O O Sn O O Sn Ag O O", "tags": "111010100010011100000100100111111011000101011111000100100001010010110010122222112211112221212122112212111122211111121222122221212111212122211211111111111111111111", "positions_angstrom": [[4.566, 0.155, 12.452], [9.65, 9.069, 11.549], [8.94, 4.789, 13.464], [10.174, 3.996, 5.405], [4.986, 10.268, 10.968], [6.128, 1.006, 5.883], [2.664, 4.773, 10.77], [4.032, 7.667, 8.506], [0.287, 7.834, 7.721], [8.171, 8.088, 8.07], [7.508, 1.015, 12.718], [9.475, 1.37, 5.796], [5.433, 10.312, 6.777], [1.366, 5.772, 10.53], [9.919, 8.522, 10.035], [1.35, 8.714, 15.273], [9.619, 8.668, 8.47], [2.504, 10.096, 7.038], [2.319, 4.42, 5.783], [2.261, 8.677, 6.236], [0.765, 8.012, 6.176], [6.857, 6.965, 10.163], [1.303, 0.606, 6.666], [10.314, 9.224, 5.565], [4.461, 4.352, 19.618], [5.412, 8.695, 6.459], [7.575, 3.194, 5.707], [3.378, 1.087, 13.056], [8.081, 1.006, 14.275], [5.295, 1.188, 10.153], [6.831, 8.051, 11.43], [9.636, 3.377, 13.232], [1.044, 6.002, 12.114], [4.936, 7.294, 7.202], [4.747, 7.947, 13.822], [6.815, 4.915, 17.45], [6.409, 2.52, 8.009], [6.594, 1.3, 9.07], [6.242, 6.45, 7.649], [0.098, 4.864, 9.932], [8.523, 5.543, 8.629], [8.501, 1.376, 11.473], [10.264, 0.127, 6.45], [7.884, 1.471, 9.963], [0.749, 3.341, 13.345], [6.933, 0.884, 15.365], [5.768, 7.651, 12.547], [9.552, 0.17, 11.395], [9.132, 2.937, 6.113], [0.816, 5.0, 6.037], [6.099, 10.469, 8.26], [1.945, 7.241, 9.927], [6.217, 2.586, 6.384], [9.75, 4.507, 8.502], [8.315, 8.271, 12.018], [9.269, 3.171, 7.717], [0.504, 5.069, 7.635], [4.152, 6.164, 6.325], [0.719, 6.55, 5.473], [3.837, 9.178, 10.587], [3.755, 4.588, 6.556], [3.831, 1.328, 14.577], [2.544, 9.824, 8.631], [3.454, 4.271, 8.12], [0.33, 8.851, 12.596], [7.463, 6.754, 8.642], [3.279, 2.382, 12.065], [9.106, 10.186, 14.5], [3.888, 0.28, 6.636], [4.923, 3.544, 6.057], [2.973, 8.444, 9.453], [9.679, 10.195, 7.912], [7.196, 0.968, 19.093], [3.255, 2.758, 21.258], [0.53, 2.75, 21.453], [4.66, 8.0, 21.748], [3.288, 1.002, 23.209], [8.539, 1.002, 23.21], [3.728, 5.355, 15.836], [5.39, 5.683, 17.134], [0.523, 6.247, 21.458], [8.533, 4.501, 23.224], [0.878, 6.065, 18.474], [7.43, 4.469, 16.006], [9.967, 7.23, 14.748], [5.217, 9.122, 14.885], [9.906, 4.497, 21.749], [3.284, 4.499, 23.219], [0.849, 0.995, 23.268], [7.706, 6.078, 18.14], [3.247, 6.244, 21.261], [9.36, 10.168, 17.391], [8.497, 6.245, 21.263], [9.388, 6.414, 19.059], [8.506, 2.761, 21.263], [0.53, 9.745, 21.45], [9.107, 2.26, 14.315], [7.379, 7.284, 15.546], [1.997, 2.75, 22.841], [8.536, 7.998, 23.214], [9.735, 4.383, 19.541], [6.095, 8.005, 23.278], [0.502, 0.782, 17.956], [8.258, 9.854, 19.116], [2.544, 4.362, 17.146], [9.522, 8.229, 19.701], [4.66, 4.501, 21.748], [7.248, 2.753, 22.846], [5.776, 9.749, 21.457], [9.723, 2.577, 17.666], [9.775, 7.568, 17.263], [6.853, 3.642, 18.414], [1.775, 9.836, 18.386], [1.919, 6.011, 14.936], [4.644, 8.118, 19.521], [0.845, 7.998, 23.273], [8.686, 8.706, 16.116], [6.099, 1.001, 23.271], [9.911, 7.996, 21.746], [6.092, 4.501, 23.277], [3.606, 9.7, 19.119], [4.665, 1.003, 21.745], [3.284, 7.998, 23.216], [7.243, 6.25, 22.849], [5.781, 2.754, 21.456], [3.734, 2.752, 18.894], [5.773, 6.253, 21.462], [1.101, 6.943, 16.615], [3.254, 9.748, 21.26], [5.499, 7.841, 16.676], [0.609, 4.03, 17.952], [3.723, 4.348, 14.06], [1.996, 9.745, 22.841], [1.711, 2.377, 18.622], [8.506, 9.748, 21.261], [8.325, 2.577, 19.162], [0.842, 4.497, 23.275], [9.916, 0.997, 21.743], [7.246, 9.75, 22.843], [9.744, 0.865, 19.622], [4.36, 0.984, 19.608], [1.992, 6.245, 22.845], [0.919, 1.018, 15.955], [1.356, 7.375, 13.612], [2.243, 2.74, 15.648], [8.739, 5.691, 15.22], [5.055, 0.666, 15.995], [9.208, 2.792, 11.746], [4.51, 2.217, 17.074], [4.611, 9.706, 17.26], [4.7, 5.356, 9.714], [3.237, 7.158, 16.818], [3.256, 6.234, 19.035], [4.938, 6.717, 14.85], [3.242, 7.959, 13.237], [2.425, 4.089, 12.676], [1.892, 0.448, 13.032], [7.161, 8.849, 17.525], [0.685, 10.36, 14.433], [3.578, 2.696, 9.63], [6.401, 9.494, 10.82], [10.34, 5.096, 16.37]]}, "run_times": ["melt and quench of 2 cells with the learned potential PET-MAD, 64 runs (162 atoms): 2,588 to 4,811 s each on 4 vCPUs (AMD EPYC, Intel Xeon).", "r²SCAN relaxation, 127 runs (162 atoms): 123 to 1,212 s each on 16 vCPUs (AMD EPYC, Intel Xeon).", "HSE06 single point, 3 runs (162 atoms): 427 to 565 s each on 16 vCPUs (AMD EPYC)."]}